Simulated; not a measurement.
{"formula": "BaWO4", "space_group": "I4_1/a", "property": "the electronic and static permittivities, Born charges and optical vibrations at Γ", "method": {"name": "the dielectric response, starting from the crystal as relaxed in B3LYP", "program": "our DFT code", "run_in": "B3LYP", "as_run": ["Our DFT code calculated the response to a field and the vibrations at Γ by perturbation theory in B3LYP, for the relaxed crystal. The force constants come from a coarser k-mesh than usual, and are corrected by the change that r²SCAN shows between the two."], "by_quantity": ["birefringence: B3LYP, of the electrons alone, at long wavelengths; in size", "refractive index: B3LYP, of the electrons alone, at long wavelengths"], "in_general": "Perturbation theory gives the electronic permittivity and, except in most magnets, the Born charges. Where it can't take the ground state's functional, another stands in. Harmonic vibrations give the ions' part. Against measurements, r²SCAN's electronic permittivity was typically 5% off (HSE06's 2%), at worst 31% high or 66% low, and the top frequency 3%. Across 120 crystals, r²SCAN's static permittivity was typically 4% off below 20, and 21% above. Our DFT code gives the electrons' response and force constants. A repeat uses VASP. Our own scripts take slopes where runs give only forces or Berry phases, impose symmetry and sum rules, find the modes, and apply Gonze and Lee's formulas."}, "notes": ["Our DFT code calculated the response to a field and the vibrations at Γ by perturbation theory in B3LYP, for the relaxed crystal. The force constants come from a coarser k-mesh than usual, and are corrected by the change that r²SCAN shows between the two."], "structure": {"origin_choice": 2, "cell": {"a": 5.71, "c": 12.911}, "sites": [["Ba", "4a", 0, 0.25, 0.125], ["W", "4b", 0, 0.25, 0.625], ["O", "16f", 0.1205, 0.0196, 0.7021]], "relaxed_in": "B3LYP", "starting_structure": "a calculated one from the Materials Project"}, "values": {"electronic_permittivity": 3.07, "static_permittivity": 9.0, "refractive_index": 1.753, "birefringence": 0.005, "lowest_optical_vibration_at_Γ_in_cm⁻¹": 67, "highest_vibration_at_Γ_without_the_longitudinal_shift_in_cm⁻¹": 937, "highest_vibration_at_Γ_with_the_longitudinal_shift_in_cm⁻¹": 937}, "notes_on_the_results": {"notes": ["Electronic permittivity ε∞, with the ions held: 3.08 in the plane of a and b and 3.06 along c, with a mean of 3.07. Well below the gap and above the vibrations, the mean gives a refractive index of 1.753, and the birefringence is 0.005, with the lower index for a field along c.", "Born charges in e, as means over directions: Ba +2.95, W +4.03, O −1.74 (principal values −3.21, −1.13 and −0.89).", "Static permittivity, with the ions free and the cell held: 9.36 in the plane of a and b and 8.15 along c, with a mean of 8.95. Of the 5.88 that the ions add to the mean, 3.21 comes from the vibration at 101 cm⁻¹ (kinetic energy 56% Ba, 24% O and 20% W), 1.17 from that at 102 cm⁻¹ (64% Ba and 30% W) and 0.47 from that at 804 cm⁻¹ (87% O and 13% W). The polar vibrations' mean frequency, weighted by what each adds and taken over inverse squares, is 115 cm⁻¹.", "Optical vibrations at Γ, without the longitudinal shift, run from 67 to 937 cm⁻¹, and number 33. The lowest one's kinetic energy is 73% W, 16% O and 11% Ba, and the highest one's 100% O. With the field that a long polar wave brings, the polar vibrations reach 896 cm⁻¹ at most, so the highest frequency is still the 937 of one that isn't polar."]}, "run_times": {"this_calculation": ["Our DFT code, B3LYP DFPT Γ-point phonons with their ground state (12 atoms, 16 k-points): 12 min on 16 vCPUs (Intel Xeon).", "Our DFT code, r²SCAN DFPT Γ-point phonons with their ground state (12 atoms, 16 k-points): 5.1 min on 4 vCPUs (Intel Xeon).", "Our DFT code, r²SCAN DFPT Γ-point phonons with their ground state (12 atoms, 4×4×4 k-mesh): 1.9 min on 16 vCPUs (AMD EPYC).", "Our DFT code, B3LYP single point (12 atoms, 16 k-points): 14 s on 16 vCPUs (AMD EPYC).", "Our DFT code, B3LYP DFPT permittivity and Born charges with their ground state (12 atoms, 16 k-points): 4.7 min on 16 vCPUs (Intel Xeon).", "Together these used 5.4 vCPU-hours."]}}